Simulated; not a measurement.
{"formula": "UH4I5", "space_group": "I4", "property": "refractive index and optical absorption", "method": {"name": "r²SCAN+rVV10 by independent particles, moved to HSE06's gap, without excitons, local fields, phonons or spin–orbit coupling", "program": "dft", "known_error": "We have no test on magnets, and in our tests on 54 other crystals with direct gaps over 1.2 eV, it missed the refractive index measured below the gap by 3% on average."}, "notes": ["Spin–orbit coupling, which is left out, splits a partly filled f shell, and may change the gap and this spectrum markedly.", "The onsets share the error of HSE06's gap. We have no test on such magnets, and in our tests on four magnetic dioxides of actinides HSE06 missed the measured gap by 0.3 eV on average.", "The remaining notes are on the crystal's structure and ground state.", "A partly filled 5f shell has several states in r²SCAN, and a calculation can end in one that is up to 0.1 eV per atom above the lowest, with another gap and another ranking of the magnetic orders.", "The ground state's moments on uranium are the spins alone, without the orbital moments that spin–orbit coupling brings. The real moments on uranium, and their order, may be quite different, or they may vanish.", "r²SCAN puts the filled 5f levels of uranium too high and the empty ones too low, so the real gap may be much wider than r²SCAN's, as it was by 1.5 to 2 eV in our tests of three dioxides.", "r²SCAN+rVV10 can choose the wrong magnetic order, or give one to a crystal that really has none."], "caution": "Some of these results are doubtful; see the notes after them.", "values": {"refractive_index_at_long_wavelengths": 2.11, "electronic_permittivity": 4.47, "refractive_index_at_589_nm": 2.47, "refractive_index_at_589_nm_by_polarisation": {"across c": 2.3, "along c": 2.79}, "birefringence_at_long_wavelengths": 0.091, "birefringence_at_589_nm": 0.508, "abbe_number": null, "onset_of_direct_absorption_at_1_per_μm_eV": 1.63, "onset_above_band_gap_eV": 0.06, "onset_of_direct_absorption_at_10_per_μm_eV": 2.17, "direct_absorption_at_589_nm_per_μm": 5.2, "efficiency_of_an_ideal_solar_cell_0.5_μm_thick_by_direct_absorption_percent": 28.1}, "structure": {"cell": {"a": 10.753, "c": 6.085}, "sites": [["U", "2a", 0, 0, 0], ["H", "8c", 0.0118, 0.4675, 0.2479], ["I", "2a", 0, 0, 0.4998], ["I", "8c", 0.1283, 0.2338, 0.9994]], "relaxed_in": "r²SCAN+rVV10", "starting_structure": "a calculated one from the Alexandria database"}, "ground_state": {"method": "r²SCAN+rVV10", "program": "dft", "energy_above_hull_meV_per_atom": 64, "magnetic_order": "antiferromagnetic"}, "notes_on_the_results": {"notes": ["Every transition is moved up by 0.80 eV, which makes the least direct gap 1.63 eV, as in HSE06. The band gap in HSE06 is 1.57 eV, and without phonons nothing is absorbed between the two.", "The transition across r²SCAN+rVV10's least direct gap is weak: its Kane energy 2|p|²/m is 0.03 eV, as a mean over polarisations (0.04 across c and 0.02 along c). The first transition at that point whose mean Kane energy is 1 eV or more lies 2.90 eV higher.", "Some polarisation reaches 1 per μm at 1.63 eV, and at 1.85 eV all of them do, a spread of 0.22 eV. By axis, it is first reached at 1.63 eV across c and 1.83 eV along c.", "Up to 9 eV, the mean ε₂, smoothed by 0.1 eV, has 5 peaks, of which the lowest in energy and the most prominent are 3.5 at 2.4 eV, 3.0 at 4.5 eV, 3.8 at 5.0 eV and 4.1 at 5.6 eV.", "Light of 589 nm lies above the direct gap, so the index there is the real part of a complex one, which we haven't tested and which can change fast with the wavelength. The mean index doesn't rise from 656 nm to 486, where it is 2.50 and 2.16, so it has no Abbe number.", "Sunlight (AM1.5G) offers 26.4 mA/cm² above the band gap of 1.57 eV, of which a film 500 nm thick on a mirror, with no reflection at its front, absorbs 24.0 by direct transitions. With only the radiative loss of a perfect absorber with that gap, a film's efficiency would be 28.1%.", "In a magnet one shift for all transitions is crude, and those within an ion's own shell, which colour many such crystals, are missing. Local fields would lower the index and the absorption most for light polarised perpendicular to its chains. With uranium, spin–orbit coupling could lower the edge by anything from almost nothing to about 1.2 eV, and no value from this spectrum is corrected for that. If p, d or f levels of uranium and I form a band edge, spin–orbit coupling mixes them, which can brighten a weak or forbidden transition, though not one that parity forbids, and can shrink the spread between polarisations. r²SCAN+rVV10 misplaces the f levels of uranium, so the transitions from or to them are unreliable.", "The order of its spins splits polarisations that the given structure makes alike, so the spread of the onsets is unsure, and the birefringence may owe something to that order."]}, "run_times": {"this_property": ["HSE06 single point with band energies, 2 runs (20 atoms, 12 k-points, bands at 5 k-points, spin-polarised): 32 min to 1.8 h each on 32 vCPUs (Intel Xeon).", "PBEsol+U single point, 2 runs (20 atoms, 8 k-points, spin-polarised): 55 s to 2.4 min each on 4 vCPUs (Intel Xeon).", "PBEsol+U single point (20 atoms, 8 k-points, spin-polarised): 7.0 min on 16 vCPUs (Intel Xeon).", "PBEsol+U search for the lowest filling of the orbitals (20 atoms, 8 k-points, spin-polarised, light settings): 13 min on 4 vCPUs (Intel Xeon).", "r²SCAN+rVV10 single point with independent-particle optics, 2 runs (20 atoms, 96 k-points, spin-polarised): 4.5 min (1 k-point for the optics, 58 empty bands) and 3.3 h (144 empty bands, k·p interpolation between the k-points) on 16 vCPUs (Intel Xeon).", "Together these used 132 vCPU-hours."]}}